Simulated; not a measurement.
{"formula": "CaYAu2", "space_group": "Amm2", "property": "Mössbauer parameters", "of": {"nucleus": "197Au"}, "method": {"name": "r²SCAN", "program": "dft", "known_error": "Those of linear gold(I) were 11 to 38% too small, and those of square-planar gold(III) up to 1.9 mm/s off, most of all where the measured one is near zero."}, "notes": ["Spin–orbit coupling is left out, which can move the gradients at and beside Au. In our tests it moved some heavy elements' by next to nothing, and Bi's in Bi₂Se₃ by over half.", "The line was fitted to shifts from −1.47 to +2.45 mm/s, so one outside that range may be further off."], "structure": {"cell": {"a": 4.677, "b": 3.803, "c": 10.907}, "sites": [["Ca", "2a", 0, 0, 0], ["Y", "2b", 0.5, 0, 0.2749], ["Au", "2a", 0, 0, 0.7261], ["Au", "2b", 0.5, 0, 0.5541]], "relaxed_in": "r²SCAN", "starting_structure": "a calculated one from the Open Quantum Materials Database"}, "values": {"sites": {"Au1": {"isomer_shift_mm_per_s": null, "quadrupole_splitting_mm_per_s": -1.92, "Vzz_1e21_V_per_m2": -17.7, "asymmetry": 0.39, "Vzz_axis": "along a"}, "Au2": {"isomer_shift_mm_per_s": null, "quadrupole_splitting_mm_per_s": 1.36, "Vzz_1e21_V_per_m2": 12.8, "asymmetry": 0.1, "Vzz_axis": "along b"}}}, "ground_state": {"method": "r²SCAN", "program": "dft", "energy_above_hull_meV_per_atom": 23, "magnetic_order": "none"}, "notes_on_the_results": {"notes": ["The parameters are for atoms at rest. Velocities are for the γ ray of 77.3 keV. The splitting has the sign of eQVzz, for the ground level's tabulated quadrupole moment Q of +547 mb (Stone, IAEA, INDC(NDS)-0833, 2021). A site's number counts its element's sites in the structure's order.", "At Au1 the isomer shift comes out as +6.63 mm/s.", "At Au2 the isomer shift comes out as +6.64 mm/s.", "By Löwdin's projections in the DFT code, Au1's d orbitals hold 9.64 electrons, and dxy + dx²−y² − (dxz + dyz)/2 − dz² is +0.03, with z along the axis of Vzz; Au2's d orbitals hold 9.65 electrons, and dxy + dx²−y² − (dxz + dyz)/2 − dz² is −0.02, with z along the axis of Vzz. These counts move charge from anions to cations, so they compare only between sites with like neighbours, and to about 0.03 electron. A positive imbalance makes Vzz more positive, but uneven p orbitals, which aren't counted, often outweigh it.", "The isomer shift is against a source in Pt, from the density at the nucleus by a straight line that is fitted to the measured shifts of 12 sites. It misses those by nearly a fifth of their range, so the shift isn't given as a value."]}, "run_times": {"this_property": ["r²SCAN single point with electric field gradients (4 atoms, 9,996 k-points): 2.5 min on 4 vCPUs (Intel Xeon).", "r²SCAN single point with electric field gradients on a coarser k-mesh as a check (4 atoms, 4,320 k-points): 2.8 min on 4 vCPUs (Intel Xeon).", "r²SCAN single point (4 atoms, 2,160 k-points): 52 s on 4 vCPUs (AMD EPYC).", "Together these used 25 vCPU-minutes."]}}